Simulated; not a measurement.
{"guest": "Ru", "face": "Ti₅Si₃(0001)", "about": "Ru in place of Si, from the face inwards. That bears on whether it gathers at the face of a growing film of Ti5Si3, or is buried in it. The face was cut from the crystal with a = 7.44, c = 5.10 Å, with Si and Ti outermost. In r²SCAN+rVV10 a thinner clean slab has a lower magnetic state, which isn't used.", "method": "Plane-wave PAW DFT in VASP 6.6.1, with its usual datasets at 450 eV. rev-vdW-DF2 made the structures, from the proposals of the learned potential PET-MAD. RPBE, BEEF-vdW and r²SCAN+rVV10 are single points on those, with all lengths scaled to each one's own lattice. The face is an ideal one, in a small cell with no other defect, and energies are electronic unless they say otherwise. The slab is Ti28Si18, 12.8 Å thick with its lowest 16 atoms held, in a cell of 0.48 nm² by 26.3 Å. Its k-mesh is 3×3 for structures and 5×5 for energies, which are extrapolated from a Gaussian smearing of 0.2 eV, and have a dipole correction. The slab's runs have no spin, and each state was tested for a magnet from one start in rev-vdW-DF2. Against rev-vdW-DF2's, lengths are +1.1% in RPBE, +0.2% in BEEF-vdW, +0.0% in r²SCAN+rVV10. The guest is counted from solid Ru, and the atom that it replaces from solid Si, which needn't be in equilibrium with this compound.", "search": "One Si atom was replaced in each of 3 of its planes. At each site, PET-MAD relaxed 32 starts up to 1.5 Å off the site, and DFT the lowest one or two that stayed within 2.4 Å of it and left the other atoms on theirs. Any structure in which whole planes of the film had slid was set aside, even if lower, since these values are for the unfaulted film. The guest may be lower between the atoms, on top of the face, or where a neighbour has filled the site, none of which is sought here, and nor is any barrier.", "known_errors": ["Our check against measurements, mostly quoted ones, had only lone atoms in pure metals, with no halogen and only two on a lattice site. It added the interstitials' zero-point energies. For the deepest H's energy against the enthalpy of solution in the bulk, in 14 cases (H), rev-vdW-DF2 was off by a mean 0.11 eV (24% of their mean size), and by 21% in the changes between them, which met our mark. The first figure is 42% in RPBE, 52% in BEEF-vdW and 23% in r²SCAN+rVV10. For the face's state against the deepest, beside the enthalpy of segregation, in 15 cases (C, S, Si and H), rev-vdW-DF2 was off by a mean 0.29 eV (23% of their mean size), and by 56% in the changes between them, which missed our mark. The first figure is 25% in RPBE, 25% in BEEF-vdW and 30% in r²SCAN+rVV10. Those on a lattice site were off by 0.70 eV (50%) and 0.75 eV (79%), against measurements that we had marked beforehand as weak.", "In random samples, the differences between a case's states and tops moved by a mean 0.01 eV (1% of their mean size) and at most 0.10 eV, in 174 cases, with two more k-points each way in rev-vdW-DF2. Lone atoms' formation energies then moved by a mean 0.01 eV (1% of their mean size) and at most 0.14 eV, in 171 cases. The Bader charges' grid wasn't tested.", "Our DFT code, a second code with its own datasets, differed on the energies between states and tops by a mean 0.02 eV (1% of their mean size) and at most 0.14 eV, in 122 cases, and in r²SCAN+rVV10 by a mean 0.02 eV (1% of their mean size) and at most 0.15 eV, in 122 cases. It didn't repeat the formation energies.", "On lattice sites, a larger slab moved those differences in rev-vdW-DF2 by a mean 0.11 eV (13% of their mean size) and at most 0.53 eV, in 18 cases, and the formation energies by a mean 0.09 eV (5% of their mean size) and at most 0.59 eV, in 20 cases.", "Between the atoms, a larger slab moved those differences in rev-vdW-DF2 by a mean 0.08 eV (4% of their mean size) and at most 0.37 eV, in 9 cases, and the formation energies by a mean 0.05 eV (4% of their mean size) and at most 0.20 eV, in 9 cases.", "With three times the starts, on the same potential, 1 of 119 states and 1 of 15 tops were new or over 0.05 eV lower."], "sites": [{"site_under_the_outermost_atoms_Å": 0.0, "the_guest_lies": "in the site", "formation_energy_eV": {"rev-vdW-DF2": 1.16, "RPBE": 1.12, "BEEF-vdW": 1.08, "r²SCAN+rVV10": 1.34, "range": "0.26 eV, 22% of their mean size", "signs": "agree"}, "energy_over_that_at_5.1_Å_eV": {"rev-vdW-DF2": -0.51, "RPBE": -0.48, "BEEF-vdW": -0.6, "r²SCAN+rVV10": -0.43, "range": "0.17 eV, 34% of their mean size", "signs": "agree"}, "in_rev-vdW-DF2": {"move_off_the_site_Å": 0.15, "height_over_the_clean_face's_outermost_atoms_Å": -0.1, "nearest_neighbours_Å": {"Ti": [2.4, 2.4, 2.48, 2.48, 2.65]}, "bader_charge_e": -1.4, "largest_move_of_a_film_atom_Å": 0.32, "it_and_its_neighbours_Å": "Ru 0.00 0.00 -0.10; Ti 0.45 2.36 -0.16; Ti -2.27 0.79 -0.16; Ti 2.25 0.20 -1.13; Ti -1.30 -1.85 -1.13; Ti -0.45 0.77 -2.59"}}, {"site_under_the_outermost_atoms_Å": 2.6, "the_guest_lies": "in the site", "formation_energy_eV": {"rev-vdW-DF2": 1.31, "RPBE": 1.25, "BEEF-vdW": 1.32, "r²SCAN+rVV10": 1.38, "range": "0.13 eV, 10% of their mean size", "signs": "agree"}, "energy_over_that_at_5.1_Å_eV": {"rev-vdW-DF2": -0.36, "RPBE": -0.36, "BEEF-vdW": -0.36, "r²SCAN+rVV10": -0.39, "range": "0.03 eV, 8% of their mean size", "signs": "agree"}, "in_rev-vdW-DF2": {"move_off_the_site_Å": 0.16, "height_over_the_clean_face's_outermost_atoms_Å": -2.47, "nearest_neighbours_Å": {"Ti": [2.5, 2.59, 2.59, 2.64, 2.64, 2.71, 2.71, 2.72, 2.94], "Si": [2.69, 2.96]}, "bader_charge_e": -1.75, "largest_move_of_a_film_atom_Å": 0.23, "it_and_its_neighbours_Å": "Ru 0.00 0.00 -2.47; Ti -1.12 0.00 -0.23; Ti 0.64 -2.11 -3.82; Ti 0.64 2.11 -3.82; Ti -2.12 -1.58 -2.59; Ti -2.12 1.58 -2.59; Si 1.49 0.00 -0.23; Ti 0.69 -2.24 -1.11; Ti 0.69 2.24 -1.11; Ti 2.71 0.00 -2.64; Ti -1.22 0.00 -5.15; Si 1.45 0.00 -5.06"}}, {"site_under_the_outermost_atoms_Å": 5.1, "the_guest_lies": "in the site", "formation_energy_eV": {"rev-vdW-DF2": 1.67, "RPBE": 1.61, "BEEF-vdW": 1.68, "r²SCAN+rVV10": 1.77, "range": "0.16 eV, 10% of their mean size", "signs": "agree"}, "in_rev-vdW-DF2": {"move_off_the_site_Å": 0.15, "height_over_the_clean_face's_outermost_atoms_Å": -5.12, "nearest_neighbours_Å": {"Ti": [2.58, 2.58, 2.59, 2.59, 2.64, 2.66, 2.66, 2.84, 2.85], "Si": [2.81, 2.84]}, "bader_charge_e": -1.75, "largest_move_of_a_film_atom_Å": 0.12, "it_and_its_neighbours_Å": "Ru 0.00 0.00 -5.12; Ti -1.55 -1.62 -3.85; Ti 2.18 0.53 -3.85; Ti 2.18 0.53 -6.41; Ti -1.55 -1.63 -6.41; Ti 1.32 -2.29 -5.12; Ti 0.27 2.64 -5.12; Ti -2.43 1.08 -5.12; Si 0.71 -1.22 -2.69; Si 0.71 -1.23 -7.57; Ti -0.61 1.06 -7.68; Ti -0.63 1.09 -2.56"}}], "doubts": ["Some of these results are doubtful; see the notes after them."], "notes_on_the_results": {"doubts": ["The state at 2.6 Å may be a magnet, as its test with spin gave no usable energy.", "The state at 5.1 Å may be a magnet, as its test with spin gave no usable energy."]}, "run_times": ["rev-vdW-DF2 single points on a crystal at several volumes in VASP, 3 runs (2 to 16 atoms): 370 to 1,258 s each on 16 vCPUs (AMD EPYC, Intel Xeon).", "RPBE single points on a crystal at several volumes in VASP, 3 runs (2 to 16 atoms): 23 to 595 s each on 16 vCPUs (AMD EPYC).", "BEEF-vdW single points on a crystal at several volumes in VASP, 3 runs (2 to 16 atoms): 384 to 1,285 s each on 16 vCPUs (AMD EPYC, Intel Xeon).", "r²SCAN+rVV10 single points on a crystal at several volumes in VASP, 3 runs (2 to 16 atoms): 132 to 1,272 s each on 16 vCPUs (AMD EPYC, Intel Xeon).", "a search with the learned potential PET-MAD, 4 runs (46 atoms): 31 to 53 s each on 16 vCPUs (AMD EPYC, Intel Xeon).", "rev-vdW-DF2 relaxation of a slab in VASP, with the learned potential PET-MAD choosing the steps, 6 runs (46 atoms): 838 to 1,007 s each on 16 vCPUs (AMD EPYC, Intel Xeon).", "rev-vdW-DF2 single point on a slab in VASP, with Bader's charges by critic2, 4 runs (46 atoms): 731 to 1,152 s each on 16 vCPUs (AMD EPYC, Intel Xeon).", "RPBE, BEEF-vdW and r²SCAN+rVV10 single points on a slab in VASP, 4 runs (46 atoms): 3,816 to 6,600 s each on 16 vCPUs (AMD EPYC, Intel Xeon).", "rev-vdW-DF2 test for spin in VASP, 4 runs (46 atoms): 1,964 to 6,282 s each on 16 vCPUs (AMD EPYC, Intel Xeon)."]}